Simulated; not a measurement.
{"formula": "Ti2Fe3As2", "space_group": "R3m", "property": "relaxed structure and formation energy", "method": {"name": "r²SCAN", "program": "dft", "known_error": "On compounds other than oxides and halides in our tests, it missed measured formation enthalpies by 0.06 eV per atom and volumes by 1.6% on average. Its competing phases and elements may have used any of our builds. Put on one zero, their energies agreed within 0.13 meV per atom in nine of ten, but about one magnetic run in fifty ended in another state."}, "notes": ["A learned potential took the relaxation's first steps, and DFT finished it. No distortion of lower symmetry was looked for, except any that an order of spins or orbitals brings, so the crystal may be unstable against one.", "The hull is built from a list of measured and predicted phases of these elements, in the same method. Most of those were relaxed by a learned potential and then loosely by DFT, which in a few left the potential's cell as it was.", "In our tests the cohesive energies of 22 transition metals missed by 0.4 eV per atom on average, and a compound carries its elements' errors in proportion.", "A label such as Ti1 counts that element's sites, in the structure's order.", "Our list of phases has no other structure of this formula, so none was compared.", "r²SCAN puts the magnetic metals Cr, Fe and Co too low in energy beside many of their compounds, so one that has been made can seem unstable, most of all where that element is among its competing phases. In our tests, the formation energies of CoSb, Co₂P, Zr₂Co, HfCo₂, FeGe, FeSi and Cr₃Si lay about 0.1 to 0.2 eV per atom above measured ones, but those of Pt's alloys with Cr or Fe (CrPt₃, FePt, FePt₃ and Fe₃Pt) lay about as far below."], "values": {"formation_energy_eV_per_atom": -0.378, "energy_above_hull_meV_per_atom": 227, "cohesive_energy_eV_per_atom": 4.54, "band_gap_eV": 0.97, "gap_is_direct": false, "least_direct_gap_eV": 1.05, "density_g_per_cm3": 7.63, "volume_Å3_per_atom": 12.85, "magnetic_order": "none", "dimensions_of_bonding": 3, "is_polar": true, "nearest_neighbours_Å": {"Ti–Fe": 2.39, "Fe–As": 2.4}, "neighbours": {"Ti1": "5 Fe (1 at 2.41 and 4 at 2.50 Å) and 6 As (3 at 2.74 and 3 at 2.82 Å)", "Ti2": "7 Fe (3 at 2.39, 1 at 2.48 and 3 at 2.50 Å) and 6 As (3 at 2.79 and 3 at 2.95 Å)", "Fe1": "4 Ti (3 at 2.39 and 1 at 2.41 Å), 4 As (1 at 2.47 and 3 at 2.49 Å) and 3 Fe at 2.80 Å [FeAs₄ tetrahedron]", "Fe2": "4 As (3 at 2.40 and 1 at 2.43 Å), 4 Ti (1 at 2.48 and 3 at 2.50 Å) and 3 Fe at 2.77 Å [FeAs₄ tetrahedron, angles 106 to 113°]", "Fe3": "4 As (3 at 2.47 and 1 at 2.53 Å), 4 Ti at 2.50 Å and 6 Fe (3 at 2.77 and 3 at 2.80 Å) [FeAs₄ tetrahedron]", "As1": "7 Fe (3 at 2.40 and 4 at 2.47 Å) and 6 Ti (3 at 2.82 and 3 at 2.95 Å)", "As2": "5 Fe (1 at 2.43, 3 at 2.49 and 1 at 2.53 Å) and 6 Ti (3 at 2.74 and 3 at 2.79 Å)"}, "shortest_distances_of_other_pairs_Å": {"Ti–Ti": 3.82}, "lowest_mixture_of_other_formulas": [{"formula": "TiAs", "space_group": "P6_3/mmc", "share_of_atoms": 0.571, "formation_energy_eV_per_atom": -1.06, "structure_is_from": "the Materials Project"}, {"formula": "Fe", "share_of_atoms": 0.429}], "energy_above_that_mixture_meV_per_atom": 227}, "structure": {"cell": {"a": 4, "c": 19.48}, "sites": [["Ti", "3a", 0, 0, 0], ["Ti", "3a", 0, 0, 0.4894], ["Fe", "3a", 0, 0, 0.1237], ["Fe", "3a", 0, 0, 0.617], ["Fe", "3a", 0, 0, 0.8718], ["As", "3a", 0, 0, 0.2503], ["As", "3a", 0, 0, 0.7419]], "relaxed_in": "r²SCAN", "before_relaxation": {"source": "a calculated one from the Open Quantum Materials Database", "space_group": "R3m", "cell": {"a": 4.021, "c": 19.586}, "sites": [["Ti", "3a", 0, 0, 0], ["Ti", "3a", 0, 0, 0.4889], ["Fe", "3a", 0, 0, 0.123], ["Fe", "3a", 0, 0, 0.6166], ["Fe", "3a", 0, 0, 0.8715], ["As", "3a", 0, 0, 0.2498], ["As", "3a", 0, 0, 0.7417]]}}, "notes_on_the_results": {"notes": ["Through its 6 As, Ti1 shares faces with 5 Fe, edges with 12 Ti, and corners with 6 Ti (Ti–As–Ti 177 to 178°) and 21 Fe. Through its 6 As, Ti2 shares faces with 7 Fe, edges with 12 Ti, and corners with 6 Ti (Ti–As–Ti 177 to 178°) and 15 Fe. Through its 4 As, Fe1 shares faces with 4 Ti, edges with 3 Fe, and corners with 12 Ti and 12 Fe (Fe–As–Fe 106 to 112°). Through its 4 As, Fe2 shares faces with 4 Ti, edges with 3 Fe, and corners with 12 Ti and 16 Fe (Fe–As–Fe 106 to 180°). Through its 4 As, Fe3 shares faces with 4 Ti, edges with 6 Fe, and corners with 12 Ti and 10 Fe (Fe–As–Fe 108 to 180°).", "The formation energy is relative to ω-Ti (lower in r²SCAN than its usual form), ferromagnetic bcc Fe and black As (not its usual form).", "No moments survive from a start with parallel spins. The first, coarse run had moments, which died in the relaxation.", "The band gap is indirect, from Γ to a point near k = (0.21, 0.4, 1). The least direct gap lies at Γ. Here k is in the reciprocal axes of the conventional cell.", "At its size, the gap in r²SCAN is typically 20 to 40% too narrow, by our tests, and can be under half the real one."]}, "run_times": {"relaxation_and_ground_state": ["The learned potential PET-OMat, first guess at the structure, which DFT may not use (7 atoms): 8 s on 4 vCPUs (AMD EPYC).", "r²SCAN single point (7 atoms, 108 k-points, spin-polarised): 25 s on 4 vCPUs (AMD EPYC).", "r²SCAN relaxation, 2 runs (7 atoms, 500 k-points, spin-polarised): 19 s (7 steps) and 22 s (6 steps) on 16 vCPUs (AMD EPYC).", "r²SCAN single point, 2 runs (7 atoms): 10 s (500 k-points) and 13 s (512 k-points) on 4 vCPUs (AMD EPYC).", "r²SCAN single point with band energies, 4 runs (7 atoms, 256 k-points): from 9 s (bands at 12 k-points) to 20 s (bands at 151 k-points) on 4 vCPUs (AMD EPYC), summing to 49 s.", "Together these used 18 vCPU-minutes."]}}